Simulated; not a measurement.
{"formula": "Zn3P2S8", "space_group": "P-4n2", "property": "relaxed structure and ground state", "method": {"name": "PBE+D3", "program": "dft", "in_general": "The crystal is relaxed with density functional theory in a plane-wave PAW code, using PBE+D3, with spin. That is PBE, a GGA functional, with the D3(BJ) correction for dispersion forces. DFT starts from a learned potential's guess (PET-MAD or PET-OMat) where that lies near the starting structure, and from the starting structure too where the guess goes far. A few collinear magnetic orders are tried wherever a moment survives, and the relaxation keeps the starting symmetry unless such an order lowers it. All this is at 0 K, for perfectly ordered crystals, without zero-point energy, spin–orbit coupling or a Hubbard U."}, "values": {"volume_Å3_per_atom": 20.77, "density_g_per_cm3": 3.16, "formation_energy_eV_per_atom": -0.48, "band_gap_eV": 2.28, "least_direct_gap_eV": 2.28, "magnetic_order": "none"}, "structure": {"cell": {"a": 7.704, "c": 9.1}, "sites": [["Zn", "2a", 0, 0, 0], ["Zn", "4h", 0, 0.5, 0.016], ["P", "4f", 0.2438, 0.2562, 0.25], ["S", "8i", 0.0151, 0.7476, 0.8589], ["S", "8i", 0.0282, 0.232, 0.3754]], "relaxed_in": "PBE+D3", "starting_structure": "a measured one from the Crystallography Open Database", "before_relaxation": {"space_group": "P-4n2", "cell": {"a": 7.823, "c": 9.053}, "sites": [["Zn", "2a", 0, 0, 0], ["Zn", "4h", 0, 0.5, 0.0191], ["P", "4f", 0.2446, 0.2554, 0.25], ["S", "8i", 0.0216, 0.747, 0.8615], ["S", "8i", 0.0325, 0.234, 0.374]]}}, "measured": ["Measured at an unlisted temperature: a = 7.823 Å and c = 9.053 Å (Jörgens et al., Zeitschrift für anorganische und allgemeine Chemie 628, 1765, 2002; COD 1531661). The relaxed volume is 2.5% smaller. In the measured cell, the relaxed fractional coordinates put every atom within 0.06 Å of its measured place."], "notes_on_the_results": {"notes": ["Relaxed Zn₃P₂S₈: space group P-4n2, 26 atoms in the primitive cell, 20.77 Å³ per atom, 3.16 g/cm³", "Neighbours: Zn1 has 4 S at 2.33 Å [ZnS₄ tetrahedron]. Zn2 has 4 S (2 at 2.30 and 2 at 2.39 Å) [ZnS₄ tetrahedron, angles 103 to 129°]. P has 4 S (2 at 2.02 and 2 at 2.11 Å). S1 has 1 P at 2.11 Å and 2 Zn at 2.33 and 2.39 Å. S2 has 1 P at 2.02 Å and 1 Zn at 2.30 Å (P–S–Zn 104°). The shortest Zn–Zn distance is 3.85 Å.", "Formation energy: −0.480 eV per atom, from hcp Zn (space group P6_3/mmc), black P (space group Cmce; measured enthalpies usually start from red P or else from white P, which lies higher) and orthorhombic S₈ (space group Fddd).", "Magnetism: no moments survive from a start with parallel spins.", "Band gap (PBE+D3): 2.28 eV, direct, at Γ."]}, "run_times": {"this_calculation": ["The learned potential PET-MAD, first guess at the structure, which DFT may not use (26 atoms): 10 s on 4 vCPUs (AMD EPYC).", "PBE+D3 single point, 2 runs (26 atoms): 18 s (72 k-points) and 28 s (3×3×3 k-mesh, spin-polarised) on 4 vCPUs (AMD EPYC).", "PBE+D3 relaxation (26 atoms, 3×3×3 k-mesh, 8 steps): 25 s on 4 vCPUs (AMD EPYC).", "PBE+D3 single point with band energies (26 atoms, 3×3×3 k-mesh, bands at 29 k-points): 11 s on 16 vCPUs (AMD EPYC).", "PBE+D3 single point with band energies (26 atoms, 3×3×3 k-mesh, bands at 3 k-points): 10 s on 4 vCPUs (AMD EPYC).", "s-dftd3, D3 dispersion energies at several volumes (26 atoms): 1 s on 4 vCPUs (AMD EPYC).", "Together these used 9.1 vCPU-minutes."]}}